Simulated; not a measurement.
{"formula": "VPd6Cu5", "space_group": "Cmmm", "property": "relaxed structure and formation energy", "method": {"name": "r²SCAN", "program": "dft", "known_error": "On magnetic metals in our tests, it missed measured formation enthalpies by 0.08 eV per atom and volumes by 2% on average. Its competing phases and elements may have used any of our builds. Put on one zero, their energies agreed within 0.13 meV per atom in nine of ten, but about one magnetic run in fifty ended in another state."}, "notes": ["A learned potential took the relaxation's first steps, and DFT finished it. No distortion of lower symmetry was looked for, except any that an order of spins or orbitals brings, so the crystal may be unstable against one.", "The hull is built from a list of measured and predicted phases of these elements, in the same method. Most of those were relaxed by a learned potential and then loosely by DFT, which in a few left the potential's cell as it was.", "In our tests the cohesive energies of 22 transition metals missed by 0.4 eV per atom on average, and a compound carries its elements' errors in proportion.", "The states at the Fermi level are averaged over about 0.1 eV.", "A label such as Pd1 counts that element's sites, in the structure's order.", "The formation energy is relative to bcc V, fcc Pd (ferromagnetic in r²SCAN, unlike the real metal; the moments lower that metal by about 10 meV per Pd atom) and fcc Cu.", "Our list of phases has no other structure of this formula, so none was compared.", "r²SCAN can give a metal moments that are too large, or that the real one lacks, and can choose the wrong order."], "values": {"formation_energy_eV_per_atom": -0.173, "energy_above_hull_meV_per_atom": 0, "cohesive_energy_eV_per_atom": 4.23, "band_gap_eV": 0.0, "states_at_fermi_level_per_eV_per_atom": 0.46, "unenhanced_sommerfeld_coefficient_mJ_per_K2_per_mol_of_atoms": 1.09, "density_g_per_cm3": 10.38, "volume_Å3_per_atom": 13.42, "magnetic_order": "antiferromagnetic", "kind_of_order_is_decided_in_this_method": true, "net_moment_μB_per_formula_unit": 0.0, "dimensions_of_bonding": 3, "is_polar": false, "nearest_neighbours_Å": {"V–Pd": 2.6, "Pd–Cu": 2.61}, "neighbours": {"V": "8 Pd (4 at 2.60 and 4 at 2.61 Å) and 4 Cu at 2.83 Å [cuboctahedron]", "Pd1": "2 V at 2.60 Å, 6 Cu (4 at 2.61 and 2 at 2.63 Å) and 4 Pd at 2.81 Å [cuboctahedron]", "Pd2": "7 Cu (4 at 2.61, 2 at 2.62 and 1 at 2.63 Å), 1 V at 2.61 Å and 4 Pd (2 at 2.81 and 2 at 2.82 Å) [cuboctahedron]", "Cu1": "8 Pd (4 at 2.61 and 4 at 2.63 Å) and 4 Cu at 2.80 Å [cuboctahedron]", "Cu2": "8 Pd (4 at 2.61 and 4 at 2.62 Å), 2 Cu at 2.80 Å and 2 V at 2.83 Å [cuboctahedron]", "Cu3": "8 Pd (6 at 2.61 and 2 at 2.63 Å) and 4 Cu (2 at 2.80 and 2 at 2.84 Å) [cuboctahedron]"}, "shortest_distances_of_other_pairs_Å": {"V–V": 3.98}, "lowest_mixture_of_other_formulas": [{"formula": "Pd3Cu4", "space_group": "R-3", "share_of_atoms": 0.729, "formation_energy_eV_per_atom": -0.121, "structure_is_from": "Alexandria"}, {"formula": "VPd2", "space_group": "Immm", "share_of_atoms": 0.188, "formation_energy_eV_per_atom": -0.314, "structure_is_from": "the Materials Project"}, {"formula": "VPd3", "space_group": "I4/mmm", "share_of_atoms": 0.083, "formation_energy_eV_per_atom": -0.278, "structure_is_from": "the Materials Project"}], "energy_above_that_mixture_meV_per_atom": -3}, "structure": {"cell": {"a": 3.985, "b": 11.954, "c": 6.762}, "sites": [["V", "2a", 0, 0, 0], ["Pd", "4l", 0, 0.5, 0.2472], ["Pd", "8n", 0, 0.1663, 0.2506], ["Cu", "2d", 0, 0, 0.5], ["Cu", "4i", 0, 0.332, 0], ["Cu", "4j", 0, 0.3349, 0.5]], "relaxed_in": "r²SCAN", "before_relaxation": {"source": "a calculated one from the Alexandria database", "space_group": "Cmmm", "cell": {"a": 3.965, "b": 11.861, "c": 7.059}, "sites": [["V", "2a", 0, 0, 0], ["Pd", "4l", 0, 0.5, 0.242], ["Pd", "8n", 0, 0.165, 0.2481], ["Cu", "2d", 0, 0, 0.5], ["Cu", "4i", 0, 0.3321, 0], ["Cu", "4j", 0, 0.335, 0.5]]}}, "notes_on_the_results": {"notes": ["The relaxed crystal is itself among the listed phases, one from Alexandria."]}, "run_times": {"relaxation_and_ground_state": ["The learned potential PET-OMat, first guess at the structure, which DFT may not use (12 atoms): 7 s on 4 vCPUs (AMD EPYC).", "r²SCAN single point, 5 runs (12 atoms): from 9 s (225 k-points, light settings) to 28 s (216 k-points, spin-polarised, light settings) on 4 vCPUs (AMD EPYC), summing to 93 s.", "r²SCAN single point, 11 runs (spin-polarised): from 11 s (12 atoms, 300 k-points, light settings) to 60 s (24 atoms, 270 k-points) on 16 vCPUs (AMD EPYC), summing to 4.8 min.", "r²SCAN relaxation, 2 runs (spin-polarised): 27 s (12 atoms, 240 k-points, 6 steps) and 81 s (24 atoms, 150 k-points, 5 steps) on 16 vCPUs (AMD EPYC).", "r²SCAN single point with band energies (24 atoms, 270 k-points, bands at 209 k-points, spin-polarised): 3.2 min on 16 vCPUs (AMD EPYC).", "Together these used 2.7 vCPU-hours."]}}